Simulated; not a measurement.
{"formula": "KIn2UCl8", "space_group": "P2/m", "property": "magnetic ordering temperature, exchange couplings and magnons", "method": {"name": "r²SCAN+rVV10 fit to collinear orders' energies, with a classical Monte Carlo", "program": "The DFT code and UppASD 6.0.2", "known_error": "Our tests had too few crystals with such spins to give its error."}, "notes": ["These values belong to the calculated collinear order, which may well not be the real one, and another order would have others.", "The couplings are from the energies of collinear orders, with the relaxed crystal held. 14 runs were made, in cells of up to 24 atoms. The k-meshes have 24 to 30 points.", "The Curie–Weiss temperature is much rougher than an ordering temperature, and can have the wrong sign where couplings compete.", "With the same couplings, quantum spins S would have mean-field and Curie–Weiss temperatures (S + 1)/S times as large as these classical ones.", "The remaining notes are on the crystal's structure and ground state.", "A partly filled 5f shell has several states in r²SCAN, and a calculation can end in one that is up to 0.1 eV per atom above the lowest, with another gap and another ranking of the magnetic orders. In our tests against measurement, r²SCAN bound uranium's fluorides and chlorides too strongly, by 0.06 to 0.24 eV per atom, and most at its highest valences.", "The ground state's moments on uranium are the spins alone, without the orbital moments that spin–orbit coupling brings. The real moments on uranium, and their order, may be quite different, or they may vanish.", "r²SCAN puts the filled 5f levels of uranium too high and the empty ones too low, so the real gap may be much wider than r²SCAN's, as it was by 1.5 to 2 eV in our tests of three dioxides.", "r²SCAN+rVV10 can choose the wrong magnetic order, or give one to a crystal that really has none."], "caution": "Some of these results are doubtful; see the notes after them.", "values": {"curie_temperature_K": null}, "structure": {"cell": {"a": 5.878, "b": 9.105, "c": 7.47, "beta": 105.89}, "sites": [["K", "1a", 0, 0, 0], ["In", "2l", 0.5, 0.229, 0.5], ["U", "1b", 0, 0.5, 0], ["Cl", "2m", 0.5127, 0, 0.2563], ["Cl", "2n", 0.4208, 0.5, 0.1963], ["Cl", "4o", 0.0569, 0.2967, 0.7779]], "relaxed_in": "r²SCAN+rVV10", "starting_structure": "a calculated one from the Alexandria database"}, "ground_state": {"method": "r²SCAN+rVV10", "program": "dft", "energy_above_hull_meV_per_atom": 151, "magnetic_order": "ferromagnetic", "kind_of_order_is_decided_in_this_method": false}, "notes_on_the_results": {"notes": ["Because of the f moments of U, none of the figures below is given as a value.", "They are fitted to E = −Σ J e·e over pairs of unit vectors, so a positive J favours parallel spins. There are 4 couplings, out to 9.1 Å, which take in those of longer bonds. The fit misses the energies by 0.02 meV per spin, where those energies span 2.2 meV per spin. The spins are U 1.0 μB, by the orders' net moments. Spin–orbit coupling is left out, and the functional describes the f moments of U badly, so what follows may be far from the truth. One of the orders lies 2.2 meV per spin below the calculated order.", "The chief couplings in meV, each with the first atom's number of such neighbours: U–U −0.06 (2 at 5.88 Å), +0.04 (2 at 7.47 Å), −0.99 (2 at 8.14 Å), −0.05 (2 at 9.11 Å).", "All of one atom's couplings add up to: U −2.13 meV.", "Cooled in UppASD, the model ends in another collinear order, 2.2 meV per spin below this order. In that state the U–U pairs at 5.88 Å that are parallel in this order have a mean cosine of −1.00, and the U–U pairs at 8.14 Å that are parallel in this order have a mean cosine of −1.00.", "In a classical Monte Carlo (UppASD) the cooled state orders at 3.9 K, against 8.9 K in mean field. That state isn't the collinear order that was calculated. The order's stiffness depends on distant couplings, which stand in for all longer ones, so the Monte Carlo's figure is rough. The Curie–Weiss temperature is −8.2 K for these classical spins.", "The remaining notes are on the crystal's structure and ground state.", "The crystal's relaxation moved far from the starting structure.", "The crystal's strongest bonds, judged by their lengths, formed layers before its relaxation, and now form a three-dimensional network.", "The magnetic order is undecided, since the lowest states are too close to rank with confidence."]}, "run_times": {"this_property": ["r²SCAN+rVV10 single point, 14 runs (24 atoms, spin-polarised): from 15 s to 27 s (both of those: 24 k-points) on 16 vCPUs, summing to 5.0 min.", "UppASD, classical Heisenberg Monte Carlo temperature scan with the model's ground state (1 spin and 4 couplings per cell, supercells of some thousands of spins): 15 s on 16 vCPUs (Intel Xeon).", "Together these used 84 vCPU-minutes."]}}